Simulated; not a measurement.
{"formula": "Hg2AuInS4", "space_group": "I-42m", "property": "electric field gradients and quadrupole couplings", "method": {"name": "r²SCAN+rVV10", "program": "dft", "known_error": "These runs use's own PAW data, which differ from the ground state's."}, "notes": ["The gradients are for atoms at rest. Vzz is the tensor's principal value of largest size. A coupling is the size of eQVzz/h, for the isotope's tabulated quadrupole moment Q (Stone, IAEA, INDC(NDS)-0833, 2021).", "Spin–orbit coupling is left out, which can move the gradients at and beside Hg, Au and In. In our tests it moved some heavy elements' by next to nothing, and Bi's in Bi₂Se₃ by over half.", "We haven't compared a gradient at Hg with measurement, so the known error doesn't cover it.", "The remaining notes are on the crystal's structure and ground state.", "The ground state's two gaps alone don't show whether spin–orbit coupling has inverted the bands."], "caution": "Some of these results are doubtful; see the notes after them.", "structure": {"cell": {"a": 5.829, "c": 11.639}, "sites": [["Hg", "4d", 0, 0.5, 0.25], ["Au", "2a", 0, 0, 0], ["In", "2b", 0, 0, 0.5], ["S", "8i", 0.2491, 0.2491, 0.3803]], "relaxed_in": "r²SCAN+rVV10", "starting_structure": "a calculated one from the Alexandria database"}, "values": {"sites": {"Hg": {"Vzz_1e21_V_per_m2": -2.27, "asymmetry": 0.0, "isotope": "201Hg", "quadrupole_coupling_size_MHz": 21.3, "highest_NQR_line_MHz": 10.6}, "Au": {"Vzz_1e21_V_per_m2": 4.32, "asymmetry": 0.0, "Vzz_axis": "along c", "isotope": "197Au", "quadrupole_coupling_size_MHz": 57.1, "highest_NQR_line_MHz": 28.6}, "In": {"Vzz_1e21_V_per_m2": -0.16, "asymmetry": 0.0, "isotope": "115In", "quadrupole_coupling_size_MHz": 3.02, "highest_NQR_line_MHz": 0.503}, "S": {"Vzz_1e21_V_per_m2": 2.62, "asymmetry": 0.88, "isotope": "33S", "quadrupole_coupling_size_MHz": 4.4, "highest_NQR_line_MHz": 2.47}}}, "ground_state": {"method": "r²SCAN+rVV10", "program": "dft", "energy_above_hull_meV_per_atom": 106, "magnetic_order": "none"}, "notes_on_the_results": {"notes": ["By Löwdin's projections in the DFT code, Au's d orbitals hold 9.78 electrons, and dxy + dx²−y² − (dxz + dyz)/2 − dz² is 0.00, with z along the axis of Vzz. These counts move charge from anions to cations, so they compare only between sites with like neighbours, and to about 0.03 electron. A positive imbalance makes Vzz more positive, but uneven p orbitals, which aren't counted, often outweigh it.", "The gradient at Au is less sure than the known error says. Those of linear gold(I) were 11 to 38% too small, and those of square-planar gold(III) up to 1.9 mm/s off, most of all where the measured one is near zero.", "At Hg, In and S, a coarser mesh of k-points may change the gradient by up to a quarter, or by 0.04 × 10²¹ V/m² where it is small.", "Where the asymmetry is near 1, Vzz's sign and axis say little.", "The remaining notes are on the crystal's structure and ground state.", "The ground state's bands, in r²SCAN+rVV10, touch or overlap only slightly, and that functional can close a real gap."]}, "run_times": {"this_property": ["r²SCAN+rVV10 single point with electric field gradients (8 atoms, 2,025 k-points): 88 s on 4 vCPUs (Intel Xeon).", "r²SCAN+rVV10 single point with electric field gradients on a coarser k-mesh as a check (8 atoms, 972 k-points): 38 s on 4 vCPUs (Intel Xeon).", "r²SCAN+rVV10 single point (8 atoms, 200 k-points): 11 s on 4 vCPUs (AMD EPYC).", "Together these used 9.1 vCPU-minutes."]}}